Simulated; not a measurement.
{"formula": "C18H16CoN6O2S2", "space_group": "P-1", "property": "Bader charges", "method": {"name": "r²SCAN+rVV10, with Bader's analysis of the density", "program": "our DFT code", "known_error": "In our tests on over 100 crystals, our DFT code's and VASP's mean charges of an element differed by 0.01 e in the median, and by about 0.3 e at most, in perchlorates, where our DFT code's match a calculation with all the electrons."}, "notes": ["Sites are numbered by element in the order of the structure's list, and are given only where an element's atoms differ by 0.05 e or more.", "A Bader charge is not an oxidation state: in a salt it's usually smaller, and in an alloy it also counts how the atoms share the space.", "Our own script averages the atoms' charges, and gives any maximum of the density on a bond between two like atoms of a non-metal or metalloid to those atoms.", "The remaining notes are on the crystal's structure and ground state.", "Without a U, the gap in r²SCAN+rVV10 of a compound with moments on an open d shell can be several times too narrow.", "r²SCAN+rVV10 can choose the wrong magnetic order, or give one to a crystal that really has none."], "caution": "The crystal's structure or ground state is in some doubt; see the notes after the results.", "values": {"mean_charges_e": {"Co": 1.44, "C": 0.41, "O": -1.24, "N": -1.36, "H": 0.09, "S": 0.2}, "charges_of_unlike_sites_e": {"C1": 0.32, "C2": 0.48, "C3": 0.34, "C4": 0.53, "C5": 1.52, "C6": -0.01, "C7": -0.02, "C8": -0.03, "C9": 0.54, "N1": -1.46, "N2": -1.29, "N3": -1.33}, "mean_basin_volumes_Å3": {"Co": 9.2, "C": 9.1, "O": 15.8, "N": 13.5, "H": 6.0, "S": 31.8}}, "structure": {"cell": {"a": 7.577, "b": 7.699, "c": 9.423, "alpha": 101.43, "beta": 99.26, "gamma": 117.08}, "sites": [["Co", "1a", 0, 0, 0], ["C", "2i", 0.0225, 0.853, 0.3955], ["C", "2i", 0.1729, 0.3798, 0.2931], ["C", "2i", 0.2087, 0.0483, 0.5067], ["C", "2i", 0.2201, 0.7612, 0.0546], ["C", "2i", 0.2492, 0.15, 0.7832], ["C", "2i", 0.3774, 0.721, 0.0977], ["C", "2i", 0.4012, 0.9188, 0.7756], ["C", "2i", 0.428, 0.115, 0.8161], ["C", "2i", 0.4318, 0.1067, 0.1761], ["O", "2i", 0.1963, 0.2122, 0.8929], ["N", "2i", 0.0946, 0.2348, 0.1847], ["N", "2i", 0.1532, 0.1149, 0.6403], ["N", "2i", 0.2454, 0.9501, 0.0915], ["H", "2i", 0.0226, 0.2734, 0.5559], ["H", "2i", 0.0586, 0.8105, 0.2917], ["H", "2i", 0.0677, 0.6409, 0.9836], ["H", "2i", 0.2517, 0.7864, 0.7108], ["H", "2i", 0.2591, 0.1717, 0.4552], ["H", "2i", 0.3367, 0.022, 0.5387], ["H", "2i", 0.3489, 0.5653, 0.062], ["H", "2i", 0.4471, 0.2574, 0.2041], ["S", "2i", 0.2797, 0.5757, 0.4429]], "relaxed_in": "r²SCAN+rVV10", "starting_structure": "a measured one from the Crystallography Open Database"}, "ground_state": {"method": "r²SCAN+rVV10", "program": "our DFT code", "energy_above_hull_meV_per_atom": 227, "magnetic_order": "ferromagnetic", "kind_of_order_is_decided_in_this_method": false}, "notes_on_the_results": {"notes": ["The basins leave out 3% of the cell, where the density is under 0.001 electrons per bohr³.", "The remaining notes are on the crystal's structure and ground state.", "The magnetic order is undecided, since the lowest states are too close to rank with confidence. The spins lie 7.6 Å or more apart and hardly couple, so they would be paramagnetic at all but the lowest temperatures."]}, "run_times": {"this_property": ["Our DFT code, r²SCAN+rVV10 single point with Bader charges (45 atoms, 120 k-points, spin-polarised): 3.1 min on 16 vCPUs (AMD EPYC)."]}}